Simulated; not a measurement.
{"material": "amorphous Ca₀.₆Al₀.₄O₁.₂ on GaN", "family": "amorphous insulators on GaN and silicon carbide", "design": {"channel": "GaN", "host": "Ca", "guest": "Al", "share": 0.4, "nitrogen": 0}, "what": "one cell of amorphous Ca₀.₆Al₀.₄O₁.₂", "formula": "Al22Ca33O66", "method": "Quenched from the melt with the learned potential PET-MAD, which also gave the vibrations, and relaxed with its cell in r²SCAN (our DFT code). The gap with vibrations is from one snapshot, so its difference from the gap at rest is noisy. A gap is at Γ. It passes over one filled level for every 20 anions, and up to as many empty ones that are spread over fewer than ten atoms. Our DFT code is version 0.2.0, and VASP is version 6.6.1, in our patched build r10. PET-MAD gives forces in two ways, as the gradient of its energy and by a quicker direct prediction, which needn't agree with it. This cell was quenched with the gradient, and the glasses in the method's own check against measurements with the direct forces. The optical permittivity is from r²SCAN in VASP.", "check_against_measurements": {"summary": "Barriers for holes were compared with 18 photoemission values from three groups, mostly of simple oxides on GaN. A change of insulator within one group's values was 0.63 eV off, against 1.03 eV for predicting no change, but among the metal oxides alone it was hardly better than predicting no change. Barriers for electrons failed the same check (1.6 eV off, no better than no change), and oxynitrides, the interface's own dipole and the other properties are unchecked.", "properties": {"barrier for holes": {"bar": "missed, with an error in a change of 0.63 eV, where 0.5 was allowed and predicting no change gives 1.03", "least_change_taken_as_resolved": "0.65 eV"}}, "failed": {"barrier for electrons": "an error in a change of 1.63 eV, against a bar of 0.50 and 1.60 for predicting no change"}}, "known_limit": "Against 12 measured cases on GaN and SiC, ten of this method's conduction edges were within about 0.8 eV, as often high as low. MgO's was about 3 eV too low, and that of an oxide of Al and Ti 1.5 eV too high. So a change in the barrier for electrons between insulators was no better than predicting none.", "caveats": ["By our own rule, a cell is partly crystallised if its cations' strongest Bragg peak is over half a perfect crystal's. Glassy ones have 0.15 to 0.4 of it, and some lie between.", "The hybrid's gaps of these glasses can miss those of real films by about 2 eV either way. Silica's is 9.9 eV against a measured 8.9 (Afanas'ev and Stesmans, 2000), and MgO's barriers on GaN are 2.3 eV for holes and 0.1 for electrons, against a measured 1.2 and 2.8 (Supardan and colleagues, 2019)."], "quench_ps": 14.7, "partly_crystallised": false, "density_g_cm3": 2.877, "optical_permittivity_zz": 2.923, "gap_ev": {"r2scan": 3.859, "hse06": 4.846, "dielectric_dependent_pbe0": 6.412, "dielectric_dependent_pbe0_with_vibrations": 6.199}, "cations": {"Al": {"anions_around": 4.091, "median_bond_angstrom": 1.768}, "Ca": {"anions_around": 5.455, "median_bond_angstrom": 2.353}}, "largest_force_left_ev_angstrom": 0.055, "structure_from_learned_potential": {"lattice_angstrom": [[11.968, 0.0, 0.0], [0.0, 11.968, 0.0], [0.0, 0.0, 11.968]], "sites_fractional": [["O", 0.2765, 0.4304, 0.0499], ["Ca", 0.9746, 0.7394, 0.6334], ["O", 0.2344, 0.6098, 0.9093], ["O", 0.297, 0.8009, 0.809], ["Al", 0.3409, 0.6022, 0.3797], ["O", 0.6245, 0.9522, 0.6169], ["Al", 0.5059, 0.3411, 0.8803], ["O", 0.7473, 0.2299, 0.3788], ["Al", 0.6113, 0.2718, 0.1081], ["O", 0.0328, 0.5796, 0.5531], ["O", 0.9186, 0.6962, 0.3574], ["O", 0.0119, 0.2552, 0.7794], ["Ca", 0.7289, 0.0582, 0.7567], ["O", 0.23, 0.6411, 0.6582], ["Al", 0.7717, 0.1106, 0.0], ["O", 0.3928, 0.9538, 0.0752], ["Al", 0.6927, 0.3662, 0.7288], ["Al", 0.1696, 0.536, 0.572], ["Al", 0.1966, 0.6914, 0.7934], ["Al", 0.9997, 0.9871, 0.5907], ["Ca", 0.6259, 0.5882, 0.5516], ["Ca", 0.0416, 0.0888, 0.0863], ["Ca", 0.0443, 0.5466, 0.3404], ["Ca", 0.5997, 0.2645, 0.4959], ["O", 0.1644, 0.9647, 0.162], ["Al", 0.3835, 0.1323, 0.4309], ["Ca", 0.472, 0.0963, 0.9594], ["O", 0.9123, 0.8824, 0.5213], ["Al", 0.4776, 0.9847, 0.5967], ["O", 0.2155, 0.5466, 0.4317], ["O", 0.4579, 0.1459, 0.577], ["Ca", 0.3946, 0.2636, 0.1889], ["O", 0.4465, 0.6083, 0.0177], ["O", 0.7532, 0.236, 0.0797], ["Ca", 0.2239, 0.9853, 0.7798], ["O", 0.2832, 0.1548, 0.0446], ["Ca", 0.7588, 0.4029, 0.2816], ["Al", 0.6601, 0.8127, 0.2583], ["O", 0.4087, 0.4491, 0.8494], ["O", 0.5236, 0.7755, 0.2301], ["O", 0.5631, 0.1467, 0.1713], ["O", 0.0314, 0.0943, 0.5015], ["Ca", 0.5338, 0.5715, 0.1884], ["Ca", 0.8929, 0.3422, 0.9639], ["O", 0.6883, 0.7522, 0.3989], ["O", 0.7249, 0.6755, 0.9159], ["O", 0.7597, 0.5212, 0.4335], ["O", 0.7955, 0.8894, 0.8248], ["O", 0.8534, 0.0178, 0.0827], ["O", 0.9617, 0.7937, 0.0681], ["O", 0.6533, 0.0513, 0.9426], ["Al", 0.9621, 0.8365, 0.3864], ["Ca", 0.674, 0.861, 0.9639], ["O", 0.2565, 0.178, 0.7542], ["O", 0.0694, 0.0361, 0.895], ["O", 0.9249, 0.0499, 0.7014], ["O", 0.9251, 0.5247, 0.9852], ["Ca", 0.7405, 0.105, 0.244], ["O", 0.1808, 0.372, 0.2508], ["Ca", 0.8755, 0.4939, 0.5697], ["Ca", 0.1838, 0.7919, 0.2387], ["Ca", 0.2002, 0.2733, 0.9331], ["Ca", 0.2334, 0.8072, 0.5314], ["O", 0.4409, 0.9899, 0.4427], ["Ca", 0.1386, 0.2377, 0.6146], ["Ca", 0.9325, 0.2287, 0.4117], ["Al", 0.0526, 0.3098, 0.2034], ["O", 0.1058, 0.8514, 0.3938], ["O", 0.7521, 0.2376, 0.6795], ["O", 0.9601, 0.3252, 0.5671], ["O", 0.0495, 0.7121, 0.817], ["O", 0.3298, 0.0913, 0.2676], ["O", 0.1074, 0.9018, 0.6479], ["O", 0.6024, 0.4172, 0.6247], ["Ca", 0.5707, 0.5901, 0.8748], ["O", 0.9019, 0.9228, 0.2864], ["Al", 0.9764, 0.1183, 0.8196], ["Ca", 0.1449, 0.0565, 0.3541], ["Al", 0.286, 0.0389, 0.1331], ["Ca", 0.8617, 0.5905, 0.8237], ["O", 0.2357, 0.4092, 0.6029], ["O", 0.2482, 0.1749, 0.4698], ["O", 0.5985, 0.3921, 0.1861], ["Al", 0.3958, 0.157, 0.7122], ["Ca", 0.4048, 0.5014, 0.6557], ["O", 0.5083, 0.6575, 0.7063], ["Al", 0.7803, 0.6427, 0.3563], ["O", 0.4996, 0.2843, 0.0128], ["O", 0.6581, 0.9524, 0.3081], ["Al", 0.342, 0.5232, 0.9587], ["O", 0.4152, 0.8422, 0.6035], ["O", 0.5221, 0.8149, 0.8571], ["O", 0.6374, 0.4026, 0.8589], ["Al", 0.877, 0.8857, 0.1479], ["Ca", 0.2834, 0.3556, 0.4177], ["O", 0.362, 0.5167, 0.2604], ["Al", 0.4328, 0.7863, 0.7401], ["O", 0.4897, 0.225, 0.7976], ["O", 0.3154, 0.7454, 0.3652], ["Ca", 0.9642, 0.8728, 0.8893], ["O", 0.1508, 0.6049, 0.1823], ["O", 0.836, 0.4176, 0.7466], ["Ca", 0.4882, 0.9869, 0.243], ["O", 0.455, 0.5899, 0.4705], ["Ca", 0.7371, 0.9306, 0.471], ["Ca", 0.483, 0.7924, 0.4259], ["Ca", 0.8156, 0.6476, 0.0765], ["O", 0.7458, 0.8182, 0.1398], ["Al", 0.241, 0.4873, 0.1809], ["O", 0.7994, 0.6567, 0.6527], ["Ca", 0.6841, 0.7861, 0.7268], ["Al", 0.8953, 0.2891, 0.6911], ["O", 0.8566, 0.1559, 0.8936], ["O", 0.4437, 0.2602, 0.3816], ["O", 0.0467, 0.2845, 0.056], ["Ca", 0.0716, 0.6286, 0.0107], ["O", 0.0352, 0.1744, 0.2577], ["O", 0.9513, 0.3919, 0.2756], ["O", 0.7263, 0.5997, 0.2279], ["O", 0.4127, 0.0119, 0.7374], ["Ca", 0.3919, 0.7889, 0.9898]]}, "structure_after_r2scan": {"lattice_angstrom": [[11.942, 0.228, -0.197], [0.228, 11.932, -0.363], [-0.197, -0.363, 12.055]], "sites_fractional": [["O", 0.2559, 0.4419, 0.0329], ["Ca", 0.9705, 0.7475, 0.635], ["O", 0.2461, 0.6313, 0.9154], ["O", 0.2989, 0.8076, 0.806], ["Al", 0.3464, 0.5968, 0.3674], ["O", 0.6232, 0.9516, 0.6199], ["Al", 0.51, 0.3391, 0.885], ["O", 0.7501, 0.2294, 0.3833], ["Al", 0.609, 0.2702, 0.1154], ["O", 0.0374, 0.5859, 0.5436], ["O", 0.9157, 0.699, 0.3474], ["O", 0.9998, 0.2572, 0.7884], ["Ca", 0.7234, 0.0607, 0.7603], ["O", 0.2366, 0.6383, 0.6639], ["Al", 0.7723, 0.1096, 0.0023], ["O", 0.395, 0.9583, 0.0719], ["Al", 0.6878, 0.3677, 0.7271], ["Al", 0.1743, 0.5391, 0.5704], ["Al", 0.2002, 0.6993, 0.7954], ["Al", 0.0011, 0.9878, 0.5879], ["Ca", 0.6187, 0.5784, 0.55], ["Ca", 0.0404, 0.0899, 0.0854], ["Ca", 0.0482, 0.555, 0.3409], ["Ca", 0.5993, 0.2552, 0.4982], ["O", 0.1676, 0.9649, 0.1564], ["Al", 0.3795, 0.1284, 0.4362], ["Ca", 0.4712, 0.0986, 0.9687], ["O", 0.9129, 0.8844, 0.5156], ["Al", 0.4739, 0.9785, 0.5969], ["O", 0.2325, 0.548, 0.4376], ["O", 0.4528, 0.1428, 0.5823], ["Ca", 0.4002, 0.2669, 0.2035], ["O", 0.4519, 0.6048, 0.0245], ["O", 0.7525, 0.2348, 0.0895], ["Ca", 0.2232, 0.9873, 0.7801], ["O", 0.2816, 0.1599, 0.0535], ["Ca", 0.7596, 0.4002, 0.2877], ["Al", 0.664, 0.8219, 0.2556], ["O", 0.4096, 0.4476, 0.8523], ["O", 0.5274, 0.788, 0.2207], ["O", 0.5604, 0.145, 0.1663], ["O", 0.0322, 0.0918, 0.5035], ["Ca", 0.5342, 0.5688, 0.1993], ["Ca", 0.8875, 0.3433, 0.9629], ["O", 0.6921, 0.7627, 0.3903], ["O", 0.7272, 0.6744, 0.9198], ["O", 0.7619, 0.5299, 0.4342], ["O", 0.7974, 0.8867, 0.8236], ["O", 0.8575, 0.0114, 0.0769], ["O", 0.9679, 0.7886, 0.0679], ["O", 0.6529, 0.0514, 0.9436], ["Al", 0.9616, 0.8381, 0.3812], ["Ca", 0.6787, 0.8611, 0.9631], ["O", 0.2554, 0.1832, 0.7612], ["O", 0.0701, 0.0402, 0.8942], ["O", 0.9216, 0.0484, 0.6985], ["O", 0.9308, 0.5229, 0.9775], ["Ca", 0.7445, 0.102, 0.245], ["O", 0.1814, 0.3703, 0.2439], ["Ca", 0.8826, 0.4983, 0.5676], ["Ca", 0.1812, 0.7906, 0.23], ["Ca", 0.1898, 0.2706, 0.9405], ["Ca", 0.2347, 0.7993, 0.525], ["O", 0.4364, 0.9836, 0.4435], ["Ca", 0.1386, 0.239, 0.6187], ["Ca", 0.9356, 0.2273, 0.4144], ["Al", 0.0493, 0.3095, 0.2084], ["O", 0.1061, 0.8478, 0.3883], ["O", 0.7513, 0.236, 0.6786], ["O", 0.9612, 0.3244, 0.5736], ["O", 0.0526, 0.717, 0.815], ["O", 0.329, 0.0923, 0.2718], ["O", 0.1108, 0.9008, 0.6432], ["O", 0.5903, 0.4119, 0.6245], ["Ca", 0.5712, 0.5932, 0.8776], ["O", 0.9075, 0.9308, 0.2844], ["Al", 0.9709, 0.1187, 0.8199], ["Ca", 0.1436, 0.0511, 0.3532], ["Al", 0.2855, 0.0421, 0.1336], ["Ca", 0.8641, 0.5982, 0.8226], ["O", 0.2304, 0.4068, 0.6001], ["O", 0.2426, 0.1738, 0.4716], ["O", 0.5907, 0.3844, 0.2072], ["Al", 0.394, 0.1551, 0.7172], ["Ca", 0.401, 0.4859, 0.6705], ["O", 0.5016, 0.6451, 0.7039], ["Al", 0.7794, 0.644, 0.3534], ["O", 0.5007, 0.2915, 0.0164], ["O", 0.6608, 0.9628, 0.3109], ["Al", 0.3426, 0.527, 0.9614], ["O", 0.4221, 0.8323, 0.5995], ["O", 0.5241, 0.8095, 0.8553], ["O", 0.6386, 0.3997, 0.8608], ["Al", 0.8822, 0.8844, 0.1471], ["Ca", 0.2724, 0.3483, 0.4184], ["O", 0.3582, 0.5051, 0.2473], ["Al", 0.4315, 0.7811, 0.7365], ["O", 0.4944, 0.218, 0.803], ["O", 0.3135, 0.7396, 0.3543], ["Ca", 0.966, 0.877, 0.8985], ["O", 0.1424, 0.6029, 0.1842], ["O", 0.8259, 0.4261, 0.7371], ["Ca", 0.4892, 0.99, 0.2416], ["O", 0.4813, 0.5975, 0.4269], ["Ca", 0.7342, 0.9381, 0.4765], ["Ca", 0.484, 0.7905, 0.4112], ["Ca", 0.8206, 0.6429, 0.0807], ["O", 0.7511, 0.8199, 0.141], ["Al", 0.232, 0.4823, 0.1731], ["O", 0.803, 0.661, 0.6527], ["Ca", 0.6799, 0.789, 0.7221], ["Al", 0.891, 0.2927, 0.6895], ["O", 0.8526, 0.1523, 0.8982], ["O", 0.4392, 0.2545, 0.3926], ["O", 0.0366, 0.2823, 0.0618], ["Ca", 0.0784, 0.6232, 0.0062], ["O", 0.0374, 0.1758, 0.2597], ["O", 0.954, 0.3958, 0.2882], ["O", 0.7296, 0.5903, 0.2233], ["O", 0.4075, 0.009, 0.7324], ["Ca", 0.3955, 0.7885, 0.99]]}, "run_times": ["r²SCAN and HSE06 on the channel's crystal in our DFT code (4 atoms): 11 s on 16 vCPUs (Intel Xeon).", "melt and quench of the insulator on the channel with PET-MAD, 10 runs (298 atoms): 1,036 to 2,084 s each on 16 vCPUs (AMD EPYC, Intel Xeon).", "r²SCAN relaxation of the stack in our DFT code, 10 runs (388 atoms): 437 to 1,023 s each on 16 vCPUs (Intel Xeon).", "melt, quench and vibrations of the glass with PET-MAD, on its energy's gradient, 6 runs (121 atoms): 2,101 to 5,324 s each on 4 vCPUs (AMD EPYC, Intel Xeon).", "r²SCAN relaxation of the glass in our DFT code, 6 runs (121 atoms): 118 to 195 s each on 16 vCPUs (AMD EPYC, Intel Xeon).", "levels of the glass in our DFT code, once with HSE06 and twice with dielectric-dependent PBE0, 6 runs (121 atoms): 244 to 466 s each on 16 vCPUs (AMD EPYC, Intel Xeon)."]}